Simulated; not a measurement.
{"formula": "Cu2ZnSnSeS3", "space_group": "P1", "property": "phonon spectrum", "method": {"name": "harmonic phonons by finite displacements in r²SCAN", "program": "The DFT code for the forces and phonopy 4.13 for the interpolation, with our own scripts for the force constants and sums", "known_error": "In our tests of r²SCAN on insulators without moments, the highest optical frequency at Γ, without any longitudinal shift, was typically 1.3% from the measured one (91 crystals) and the entropy at 298 K 1.2% (62), with nine in ten within about 6 and 4%, but one soft polar mode was 30% too low."}, "notes": ["The force constants are from frozen waves at 8 distinct wavevectors, on a superlattice that is at least 10 Å across.", "The LO–TO splitting is from Born charges and ε∞ found by perturbation theory with r²SCAN.", "The optical frequencies at Γ are without the shift of the longitudinal modes.", "The sums over the modes are given whether or not the crystal survives to each temperature, and leave out anharmonicity and thermal expansion.", "An instability between the calculated wavevectors could be missed, as could a weak one to a uniform strain.", "The Debye temperature is that of a Debye spectrum with the same mean frequency, and can lie far from the usual one, which rests on the sound waves.", "The dispersion's lines are in the reciprocal axes of the conventional cell, and run from Γ up to the wave that doubles the primitive cell. A point with * is interpolated, which is least sure for the lowest branches, and can make a real mode imaginary. At ζ = 0 the longitudinal modes have their shift for that direction.", "Wavevectors q are in the reciprocal axes of the conventional cell.", "The values leave out spin–orbit coupling.", "The remaining notes are on the crystal's structure and ground state.", "r²SCAN puts Cu's and Ag's filled d levels too high, so such a compound's gap is typically 0.6 to 1.1 eV too narrow, and can close."], "values": {"has_imaginary_modes": false, "highest_frequency_cm-1": 346, "optical_frequencies_at_gamma_cm-1": [71, 75, 86, 92, 95, 99, 140, 151, 165, 173, 202, 223, 252, 256, 271, 286, 290, 304, 317, 320, 333], "highest_longitudinal_frequency_at_gamma_cm-1": 346, "frequencies_at_zone_boundary_cm-1": {"q = (1/2, 1/2, 0)": [56, 57, 59, 61, 65, 68, 89, 92, 133, 136, 149, 155, 174, 205, 225, 257, 262, 271, 282, 295, 304, 317, 319, 337], "q = (1/2, 1/2, 1/2)": [56, 57, 59, 62, 66, 69, 88, 93, 130, 144, 146, 154, 174, 205, 224, 257, 261, 266, 287, 292, 306, 317, 322, 335], "q = (0, 0, 1/2)": [58, 64, 66, 69, 72, 77, 80, 84, 113, 128, 148, 160, 175, 209, 226, 258, 266, 274, 285, 294, 301, 315, 320, 343], "q = (0, 1/2, 0)": [59, 65, 70, 74, 80, 82, 96, 98, 120, 129, 145, 154, 174, 206, 219, 258, 266, 271, 279, 297, 304, 310, 335, 341], "q = (1/2, 0, 1/2)": [59, 63, 72, 75, 78, 82, 96, 98, 121, 128, 146, 153, 176, 205, 222, 260, 268, 270, 278, 295, 301, 315, 334, 339], "q = (1/2, 0, 0)": [60, 65, 71, 74, 77, 84, 95, 96, 123, 131, 142, 153, 176, 202, 221, 254, 267, 271, 285, 300, 303, 306, 337, 339], "q = (0, 1/2, 1/2)": [61, 62, 71, 75, 80, 82, 96, 98, 120, 130, 145, 154, 174, 202, 222, 259, 267, 272, 281, 297, 297, 313, 332, 343]}, "dispersion_cm-1": {"(ζ, 0, 0)": {"ζ = 0": [0, 0, 0, 71, 75, 86, 92, 95, 99, 140, 151, 166, 177, 203, 223, 252, 256, 278, 287, 291, 307, 318, 321, 343], "ζ = 1/8*": [20, 26, 38, 71, 76, 84, 91, 95, 98, 140, 151, 164, 177, 203, 223, 251, 258, 276, 286, 293, 306, 315, 324, 343], "ζ = 1/4*": [39, 47, 67, 75, 78, 81, 91, 94, 96, 140, 151, 159, 176, 203, 222, 252, 262, 274, 286, 296, 305, 311, 330, 342], "ζ = 3/8*": [52, 63, 70, 73, 80, 86, 93, 96, 106, 138, 146, 154, 176, 202, 221, 253, 266, 272, 285, 299, 303, 307, 334, 340], "ζ = 1/2": [60, 65, 71, 74, 77, 84, 95, 96, 123, 131, 142, 153, 176, 202, 221, 254, 267, 271, 285, 300, 303, 306, 337, 339]}, "(0, ζ, 0)": {"ζ = 0": [0, 0, 0, 71, 75, 87, 92, 95, 99, 140, 151, 165, 174, 206, 223, 252, 263, 271, 289, 290, 304, 317, 325, 341], "ζ = 1/8*": [20, 25, 38, 71, 76, 84, 92, 93, 100, 140, 151, 164, 174, 206, 223, 253, 264, 271, 286, 292, 304, 316, 327, 341], "ζ = 1/4*": [38, 47, 69, 73, 78, 81, 89, 92, 100, 140, 150, 160, 174, 206, 221, 255, 265, 271, 283, 295, 304, 314, 330, 341], "ζ = 3/8*": [51, 62, 69, 74, 80, 85, 94, 99, 104, 136, 147, 156, 174, 206, 220, 257, 266, 271, 280, 296, 304, 311, 333, 341], "ζ = 1/2": [59, 65, 70, 74, 80, 82, 96, 98, 120, 129, 145, 154, 174, 206, 219, 258, 266, 271, 279, 297, 304, 310, 335, 341]}, "(0, 0, ζ)": {"ζ = 0": [0, 0, 0, 71, 75, 87, 92, 95, 99, 140, 151, 166, 176, 205, 226, 254, 261, 273, 286, 290, 307, 318, 320, 343], "ζ = 1/8*": [19, 21, 34, 70, 75, 86, 90, 93, 97, 140, 153, 163, 176, 206, 226, 254, 262, 273, 286, 289, 307, 317, 320, 343], "ζ = 1/4*": [38, 39, 65, 69, 74, 83, 86, 88, 91, 142, 156, 157, 175, 207, 226, 256, 264, 274, 285, 290, 305, 316, 320, 343], "ζ = 3/8*": [52, 54, 66, 72, 77, 80, 82, 86, 97, 138, 149, 159, 175, 208, 226, 257, 266, 274, 285, 292, 303, 315, 320, 343], "ζ = 1/2": [58, 64, 66, 69, 72, 77, 80, 84, 113, 128, 148, 160, 175, 209, 226, 258, 266, 274, 285, 294, 301, 315, 320, 343]}}, "density_of_states": {"bin_width_cm-1": 20, "percent_of_modes": [0, 1, 5, 16, 12, 2, 5, 9, 4, 0, 4, 4, 4, 9, 8, 8, 6, 2]}, "mean_frequency_cm-1": 183, "mean_frequency_by_element_cm-1": {"Cu": 114, "Zn": 144, "Sn": 140, "Se": 159, "S": 265}, "debye_temperature_of_the_mean_frequency_K": 351, "widest_gap_cm-1": 24, "branch_groups": [{"branches": 12, "range_cm-1": [0, 166], "kinetic_energy_percent": {"Cu": 44, "Sn": 19, "Zn": 18, "S": 10}}, {"branches": 1, "range_cm-1": [173, 178], "kinetic_energy_percent": {"Se": 67, "Cu": 30}}, {"branches": 1, "range_cm-1": [202, 209], "kinetic_energy_percent": {"Se": 54, "Zn": 38}}, {"branches": 1, "range_cm-1": [219, 230], "kinetic_energy_percent": {"Se": 60, "Sn": 28}}, {"branches": 9, "range_cm-1": [251, 346], "kinetic_energy_percent": {"S": 85}}], "zero_point_energy_meV_per_atom": 34.1, "vibrational_free_energy_meV_per_atom": {"50 K": 33, "100 K": 29, "200 K": 10, "298 K": -20, "600 K": -153, "1000 K": -389}, "vibrational_entropy_J_per_K_mol_atoms": {"50 K": 4.3, "100 K": 11.9, "200 K": 24.5, "298 K": 33.4, "600 K": 50.1, "1000 K": 62.6}, "isochoric_heat_capacity_J_per_K_mol_atoms": {"50 K": 7.6, "100 K": 14.7, "200 K": 21.1, "298 K": 23.0, "600 K": 24.4, "1000 K": 24.8}, "isochoric_specific_heat_at_298_K_J_per_g_K": 0.379, "mean_on_site_force_constant_N_per_m": {"Cu": 61, "Zn": 101, "Sn": 197, "Se": 137, "S": 144}, "rms_displacement_along_one_axis_at_298_K_Å": {"Cu": 0.127, "Zn": 0.111, "Sn": 0.095, "Se": 0.097, "S": 0.098}, "rms_displacement_along_one_axis_at_0_K_Å": {"Cu": 0.053, "Zn": 0.048, "Sn": 0.038, "Se": 0.042, "S": 0.05}, "rms_displacement_by_axis_at_298_K_Å": {"Cu": {"a": 0.127, "b": 0.129, "c": 0.124}, "Zn": {"a": 0.112, "b": 0.111, "c": 0.109}, "Sn": {"a": 0.095, "b": 0.095, "c": 0.092}, "Se": {"a": 0.099, "b": 0.095, "c": 0.093}, "S": {"a": 0.097, "b": 0.097, "c": 0.097}}}, "structure": {"cell": {"a": 5.484, "b": 5.479, "c": 6.722, "alpha": 114.16, "beta": 114.22, "gamma": 89.84}, "sites": [["Cu", "1a", 0, 0, 0], ["Cu", "1a", 0.2061, 0.736, 0.4715], ["Zn", "1a", 0.4732, 0.5179, 0.9916], ["Sn", "1a", 0.7311, 0.2601, 0.4845], ["Se", "1a", 0.5979, 0.1151, 0.7468], ["S", "1a", 0.1143, 0.6496, 0.7428], ["S", "1a", 0.3364, 0.3847, 0.2277], ["S", "1a", 0.8604, 0.8702, 0.2272]], "relaxed_in": "r²SCAN", "starting_structure": "a calculated one from the Materials Project"}, "ground_state": {"method": "r²SCAN", "program": "dft", "energy_above_hull_meV_per_atom": 13, "magnetic_order": "none"}, "notes_on_the_results": {"notes": ["The zone's boundary is listed only where a wave doubles the cell. The softest mode there has 30% of its kinetic energy on Sn, 22% on Cu, 21% on Se, 16% on Zn and 11% on S."]}, "run_times": {"this_property": ["r²SCAN single point, 226 runs: from 19 s (8 atoms, 384 k-points) to 50 s (16 atoms, 192 k-points) on 16 vCPUs, summing to 2.3 h.", "r²SCAN DFPT permittivity and Born charges with their ground state (8 atoms, 294 k-points, further k-points of its own for the field's response): 3.7 min on 16 vCPUs (AMD EPYC).", "phonopy, phonon spectrum and thermal properties from given force constants (8 atoms): 3 s on 4 vCPUs (AMD EPYC).", "phonopy, phonon density of states from given force constants (8 atoms): 2 s on 4 vCPUs (AMD EPYC).", "phonopy, phonon dispersion from given force constants (8 atoms): 1 s on 4 vCPUs (AMD EPYC).", "Together these used 38 vCPU-hours."]}}